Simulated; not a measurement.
{"formula": "Cu2InSe2S", "space_group": "Cc", "property": "electric field gradients and quadrupole couplings", "method": {"name": "r²SCAN", "program": "dft", "known_error": "In our tests on 74 crystals, 83 quadrupole couplings of various elements lay typically 10% from the measured ones, and within 25% four times in five, though small ones can be far off."}, "notes": ["The gradients are for atoms at rest. Vzz is the tensor's principal value of largest size. A coupling is the size of eQVzz/h, for the isotope's tabulated quadrupole moment Q (Stone, IAEA, INDC(NDS)-0833, 2021). A site's number counts its element's sites in the structure's order.", "Spin–orbit coupling is left out, which can move the gradients at and beside In. In our tests it moved some heavy elements' by next to nothing, and Bi's in Bi₂Se₃ by over half."], "caution": "Some of these results are doubtful; see the notes after them.", "values": {"sites": {"Cu1": {"Vzz_1e21_V_per_m2": -2.02, "asymmetry": 0.18, "Vzz_axis": "towards a neighbouring S", "isotope": "63Cu", "quadrupole_coupling_size_MHz": 10.8, "highest_NQR_line_MHz": 5.41}, "Cu2": {"Vzz_1e21_V_per_m2": -1.77, "asymmetry": 0.15, "Vzz_axis": "towards a neighbouring S", "isotope": "63Cu", "quadrupole_coupling_size_MHz": 9.41, "highest_NQR_line_MHz": 4.72}, "In": {"Vzz_1e21_V_per_m2": -3.67, "asymmetry": 0.95, "isotope": "115In", "quadrupole_coupling_size_MHz": 68.5, "highest_NQR_line_MHz": 10.5}, "Se1": {"Vzz_1e21_V_per_m2": 11.7, "asymmetry": 0.16}, "Se2": {"Vzz_1e21_V_per_m2": 11.7, "asymmetry": 0.12}, "S": {"Vzz_1e21_V_per_m2": -4.93, "asymmetry": 0.64, "isotope": "33S", "quadrupole_coupling_size_MHz": 8.27, "highest_NQR_line_MHz": 4.41}}}, "structure": {"cell": {"a": 6.886, "b": 11.867, "c": 6.831, "beta": 109.64}, "sites": [["Cu", "4a", 0, 0.0819, 0], ["Cu", "4a", 0.0135, 0.2556, 0.5011], ["In", "4a", 0.0065, 0.4126, 0.0005], ["Se", "4a", 0.1073, 0.0844, 0.3693], ["Se", "4a", 0.1445, 0.2355, 0.8701], ["S", "4a", 0.1465, 0.41, 0.392]], "relaxed_in": "r²SCAN", "starting_structure": "a calculated one from the Open Quantum Materials Database"}, "ground_state": {"method": "r²SCAN", "program": "dft", "energy_above_hull_meV_per_atom": 4, "magnetic_order": "none"}, "notes_on_the_results": {"notes": ["By Löwdin's projections, Cu1's d orbitals hold 9.70 electrons, and dxy + dx²−y² − (dxz + dyz)/2 − dz² is −0.04, with z along the axis of Vzz; Cu2's d orbitals hold 9.70 electrons, and dxy + dx²−y² − (dxz + dyz)/2 − dz² is −0.01, with z along the axis of Vzz. These counts move charge from anions to cations, so they compare only between sites with like neighbours, and to about 0.03 electron. A positive imbalance makes Vzz more positive, but uneven p orbitals, which aren't counted, often outweigh it.", "At In, Se1, Se2 and S, a coarser mesh of k-points may change the gradient by up to a quarter, or by 0.04 × 10²¹ V/m² where it is small.", "Where the asymmetry is near 1, Vzz's sign and axis say little."]}, "run_times": {"this_property": ["r²SCAN single point with electric field gradients, 2 runs (12 atoms): 29 s (392 k-points) and 48 s (720 k-points) on 16 vCPUs (AMD EPYC).", "r²SCAN single point (12 atoms, 392 k-points): 49 s on 16 vCPUs (AMD EPYC).", "Together these used 34 vCPU-minutes."]}}